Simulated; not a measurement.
{"formula": "BiGaSe3", "space_group": "Ama2", "property": "electric field gradients and quadrupole couplings", "method": {"name": "r²SCAN+rVV10", "program": "dft", "known_error": "In our tests on 74 crystals, 83 quadrupole couplings of various elements lay typically 10% from the measured ones, and within 25% four times in five, though small ones can be far off."}, "notes": ["The gradients are for atoms at rest. Vzz is the tensor's principal value of largest size. A coupling is the size of eQVzz/h, for the isotope's tabulated quadrupole moment Q (Stone, IAEA, INDC(NDS)-0833, 2021, and for Bi arXiv:2503.19488). A site's number counts its element's sites in the structure's order. The gradients are calculated with harder PAW data than usual, which can change the gradients at elements other than Bi by about a tenth.", "Spin–orbit coupling is left out, which can move the gradients at and beside Bi. In our tests it moved some heavy elements' by next to nothing, and Bi's in Bi₂Se₃ by over half.", "The remaining notes are on the crystal's structure and ground state.", "Without spin–orbit coupling, the gap in r²SCAN+rVV10 of a compound of Pb, Bi or Po can be far wider than the real one, as it is in PbTe and Bi₂Te₃.", "With spin–orbit coupling a gap in r²SCAN+rVV10 is usually too narrow, so it needn't be nearer the real one than the gap without."], "values": {"sites": {"Bi": {"Vzz_1e21_V_per_m2": 3.01, "asymmetry": 0.64, "Vzz_axis": "at 83° to its shortest bond (to Se)", "isotope": "209Bi", "quadrupole_coupling_size_MHz": 30.7, "highest_NQR_line_MHz": 4.95}, "Ga": {"Vzz_1e21_V_per_m2": -5.74, "asymmetry": 0.28, "isotope": "69Ga", "quadrupole_coupling_size_MHz": 23.7, "highest_NQR_line_MHz": 12.0}, "Se1": {"Vzz_1e21_V_per_m2": -12.2, "asymmetry": 0.67}, "Se2": {"Vzz_1e21_V_per_m2": -13.8, "asymmetry": 0.67}, "Se3": {"Vzz_1e21_V_per_m2": 13.1, "asymmetry": 0.09}}}, "structure": {"cell": {"a": 4.016, "b": 22.262, "c": 6.473}, "sites": [["Bi", "4b", 0.25, 0.162, 0], ["Ga", "4b", 0.25, 0.3841, 0.0516], ["Se", "4b", 0.25, 0.0681, 0.7096], ["Se", "4b", 0.25, 0.2865, 0.2119], ["Se", "4b", 0.25, 0.4114, 0.6987]], "relaxed_in": "r²SCAN+rVV10", "starting_structure": "a calculated one from the Alexandria database"}, "ground_state": {"method": "r²SCAN+rVV10", "program": "dft", "energy_above_hull_meV_per_atom": 35, "magnetic_order": "none"}, "notes_on_the_results": {"notes": ["By Löwdin's projections, Bi's p orbital along the axis of Vzz holds 0.76 electrons, and the two across it 0.76 each on average. These counts move charge from anions to cations, so they compare only between sites with like neighbours, and to about 0.03 electron. In our tests an imbalance of under 0.2 electron followed the gradient poorly."]}, "run_times": {"this_property": ["r²SCAN+rVV10 single point with electric field gradients (10 atoms, 144 k-points, 800 eV cutoff): 3.6 min on 4 vCPUs (AMD EPYC).", "r²SCAN+rVV10 single point (10 atoms, 144 k-points): 61 s on 4 vCPUs (AMD EPYC).", "Together these used 19 vCPU-minutes."]}}